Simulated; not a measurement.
{"formula": "Fe2GeO4", "space_group": "I4_1/a", "property": "a magnetic insulator's quasiparticle gap, and each spin's band edges", "method": {"name": "spin-polarised G₀W₀, starting from the crystal as relaxed in r²SCAN+U (U = 2.5 eV on Fe)", "program": "VASP 6.6.1", "settings": {"start": "HSE06"}, "as_run": ["G₀W₀ from HSE06, by VASP, on its structure and magnetic order from r²SCAN+U, with the screening's full dependence on frequency and without spin–orbit coupling or phonons. The d orbitals of Fe are filled as in the ground state, but neither HSE06 nor G₀W₀ has a U.", "The shifts are those of like states in self-consistent r²SCAN+U, at the edges' k-points and others near them in energy. That run has a U of 4 eV, starts from the collinear filling of the d orbitals, and tries no other."], "by_quantity": ["band gap, least direct gap: G₀W₀ from HSE06", "band gap: G₀W₀ from HSE06 with spin–orbit coupling"], "spin_orbit_shift_from": {"band gap": "r²SCAN+U"}, "in_general": "One step of many-body perturbation theory corrects each spin's band edges, in the ground state's magnetic order. Multiplets and phonons are left out, as is spin–orbit coupling unless named. Against 15 magnets' measured, mostly optical gaps, G₀W₀ from r²SCAN missed by 0.35 eV on average. From HSE06 it was near for Mn²⁺, and otherwise 0.8–1.8 eV too wide. In one more, nearly gapless in r²SCAN, both were far too narrow. VASP calculates every self-energy. Our own scripts extrapolate its results in mesh and basis, carry the basis's effect from state to state by a fit, interpolate between k-points, and add spin–orbit shifts from r²SCAN+U, or else PBEsol+U.", "caveats": ["In tests on several magnets, a second GW code with other pseudopotentials gave gaps up to 0.6 eV wider or narrower, which the stated numerical error doesn't cover."]}, "notes": ["G₀W₀ from HSE06, by VASP, on its structure and magnetic order from r²SCAN+U, with the screening's full dependence on frequency and without spin–orbit coupling or phonons. The d orbitals of Fe are filled as in the ground state, but neither HSE06 nor G₀W₀ has a U."], "caution": "Some of these results are doubtful; see the notes after them.", "structure": {"origin_choice": 2, "cell": {"a": 5.953, "c": 8.469}, "sites": [["Fe", "8c", 0, 0, 0], ["Ge", "4b", 0, 0.25, 0.625], ["O", "16f", 0.0054, 0.0062, 0.7463]], "relaxed_in": "r²SCAN+U (U = 2.5 eV on Fe)", "starting_structure": "a measured one from the Crystallography Open Database"}, "values": {"band_gap_by_G₀W₀_from_HSE06_in_eV": 2.55, "least_direct_gap_within_one_spin_by_G₀W₀_from_HSE06_in_eV": 2.57, "splitting_of_the_conduction_edge_between_the_spins_by_G₀W₀_from_HSE06_in_eV": 0, "splitting_of_the_valence_edge_between_the_spins_by_G₀W₀_from_HSE06_in_eV": 0, "edges_in_opposite_spins_by_G₀W₀_from_HSE06": false, "band_gap_of_the_HSE06_run_from_which_G₀W₀_starts_in_eV": 2.17, "margin_from_the_conduction_edge_up_to_the_lowest_empty_d_level_by_G₀W₀_from_HSE06_in_eV": 1.33, "band_gap_by_G₀W₀_from_HSE06_with_spin–orbit_coupling_in_eV": 2.55, "splitting_of_the_conduction_edge_between_the_spins_by_G₀W₀_from_HSE06_with_spin–orbit_coupling_in_eV": 0, "margin_from_the_conduction_edge_up_to_the_lowest_empty_d_level_by_G₀W₀_from_HSE06_with_spin–orbit_coupling_in_eV": 1.33}, "notes_on_the_results": {"notes": ["Band gap by G₀W₀: 2.55 eV, indirect. The least direct gap is 2.57 eV. That is in the zone of the magnetic cell, which is twice as large as the crystal's primitive cell and folds its bands. Other k-points, in another valley or along a flat band, lie so near an edge in energy that whether the gap is direct is too close to tell.", "By their charge within the atoms' spheres, the states at the top are 88% Fe d, and those at the bottom 22% O s and 11% Ge s. At the k-points that were calculated, the lowest empty level with 35% or more of its charge in d orbitals lies 1.33 eV above the bottom. It has 62% in them, with most on Fe. In HSE06 that margin is 0.95 eV. In these runs HSE06's own gap is 2.17 eV. The electrons' permittivity ε∞, in the RPA on HSE06's orbitals, is 3.7 on the finest mesh. The quasiparticles' weights Z are 0.75 at the top and 0.83 at the bottom.", "Convergence: meshes of 2 and 8 k-points, with the screening and the empty bands cut off at 100 eV, put the two edge states 2.27 eV apart. Extrapolating the mesh changes that by 0.00 eV, and extrapolating the basis by +0.28 eV. These steps are numerical, and only their sum is G₀W₀'s gap. The basis's effect was found by G₀W₀ from r²SCAN+U on a coarse mesh, in the chemical cell with parallel spins, with cutoffs of up to 370 eV, and carried to these states by a fit on their orbitals. The gap's numerical error is about ±0.17 eV, mostly from the basis.", "With spin–orbit coupling and the spins along c, the gap is 2.55 eV and the lowest empty d level lies 1.33 eV above the bottom. The shifts are those of like states in self-consistent r²SCAN+U, at the edges' k-points and others near them in energy. That run has a U of 4 eV, starts from the collinear filling of the d orbitals, and tries no other."], "on_the_method": {"caveats": ["Its least direct gap is in the zone of its magnetic cell, which is larger than the crystal's primitive cell and folds its bands, so an indirect gap can appear direct.", "The gap's numerical error is about ±0.17 eV, mostly from the basis."], "uncertainty_of_the_calculation": {"band gap": "0.17 eV"}}}, "run_times": {"this_calculation": ["VASP, G₀W₀@HSE06 quasiparticle energies with ground states in r²SCAN+U and HSE06 (28 atoms, 2 k-points, 832 bands, 100 eV screening cutoff, spin-polarised): 43 min on 16 vCPUs (AMD EPYC).", "VASP, G₀W₀@HSE06 quasiparticle energies with ground states in r²SCAN+U and HSE06 (28 atoms, 2×2×2 k-mesh, 832 bands, 100 eV screening cutoff, spin-polarised): 4.5 h on 32 vCPUs (AMD EPYC).", "VASP, G₀W₀@r²SCAN+U quasiparticle energies with their ground state (14 atoms, 4 k-points, 416 bands, 100 eV screening cutoff, spin-polarised): 5.8 min on 16 vCPUs (Intel Xeon).", "VASP, G₀W₀@r²SCAN+U quasiparticle energies with their ground state, 2 runs (14 atoms, 4 k-points, spin-polarised): 27 min (1,504 bands, 260 eV screening cutoff) and 87 min (2,496 bands, 370 eV screening cutoff) on 32 vCPUs (AMD EPYC).", "VASP, r²SCAN+U band energies with and without spin–orbit coupling, including their ground state (28 atoms, 2 k-points, spin-polarised): 25 min on 16 vCPUs (AMD EPYC).", "Together these used 225 vCPU-hours."]}}